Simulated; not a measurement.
{"formula": "AgGaAl14", "space_group": "Amm2", "property": "optical response and colour of a metal", "method": {"name": "r²SCAN", "program": "dft", "known_error": "In our tests on 21 metals, its reflectance near 633 nm missed the measured one by 4 percentage points in the median, but by 19 to 28 in copper, TiN and AuAl₂, and in an earlier test by 38 in VN."}, "notes": ["The spectrum is that of independent particles, without local fields or spin–orbit coupling. The free electrons' damping isn't calculated, but taken as 0.1 eV. The transitions between bands are smeared by 0.1 eV, and their lifetimes, which would smooth peaks and dips, are left out.", "A reflectance is a flat surface's at normal incidence, and the colour is that of its mirror reflection in daylight. They and ε are means over polarisations. The film is free-standing and has that mean ε, and the sunlight is AM1.5G. The sphere is far smaller than the wavelength, and a value for a range is a mean over photon energy.", "The lowest plasmon is taken as the first energy at which ε₁ rises through zero with an ε₂ under 2, or under 5 if that zero is sharp. The strongest peak of energy loss can lie far higher. Over 8 eV ε₁ often grazes zero, so the plasmon can be many eV wide, and another zero could have counted. Its energy hasn't been tested against measurement."], "values": {"unscreened_plasma_energy_of_free_electrons_eV": 8.02, "least_unscreened_plasma_energy_over_polarisations_eV": 7.79, "polarisation_of_plasmon_and_onset": "none, as they are those of the mean ε", "lowest_plasmon_eV": 15.54, "interband_onset_eV": null, "reflectance_percent": {"450 nm": 91, "550 nm": 90, "633 nm": 90, "650 nm": 90}, "permittivity_at_633_nm": {"ε1": -57, "ε2": 26}, "interband_ε2": {"0.5 eV": 286, "0.75 eV": 181, "1 eV": 98, "1.25 eV": 70, "1.5 eV": 52, "2 eV": 24, "3 eV": 6.7, "5 eV": 1.5}, "plasmonic_quality_−ε1/ε2_at_633_nm": 2.2, "colour_CIELAB": {"L*": 96, "a*": 0, "b*": 0, "C*": 0}, "sunlight_absorbed_by_an_opaque_piece_percent": 10, "daylight_through_a_10_nm_film_percent": 8, "width_of_hyperbolic_range_eV": 0.0, "absorption_of_a_small_sphere_in_water_um2_per_um3": {"400 to 700 nm": 2.6, "700 to 1350 nm": 0.8}, "mean_interband_ε2_from_800_to_2500_nm": 123}, "structure": {"cell": {"a": 9.282, "b": 5.678, "c": 9.787}, "sites": [["Ag", "2a", 0, 0, 0], ["Ga", "2a", 0, 0, 0.5013], ["Al", "2b", 0.5, 0, 0.1665], ["Al", "2b", 0.5, 0, 0.6668], ["Al", "4c", 0.25, 0, 0.832], ["Al", "4c", 0.2508, 0, 0.3331], ["Al", "4d", 0, 0.2492, 0.2508], ["Al", "4e", 0.5, 0.2508, 0.4168], ["Al", "8f", 0.2508, 0.2488, 0.5842]], "relaxed_in": "r²SCAN", "starting_structure": "a calculated one from the Alexandria database"}, "ground_state": {"method": "r²SCAN", "program": "dft", "energy_above_hull_meV_per_atom": 43, "magnetic_order": "none"}, "notes_on_the_results": {"notes": ["The free electrons' plasma energy is 8.02 eV (8.3 along a, 7.9 along b and 7.8 along c). With the transitions between bands, the lowest plasmon lies at 15.54 eV, where the mean ε₁ rises through zero and ε₂, with the free electrons' part, is 0.14.", "The mean ε₂ of the transitions between bands is already over 1 at 0.3 eV, the lowest energy that is looked at, so no onset is given. A clear window, in which it stays under 1 just above the plasmon, is looked for only where the plasmon lies under 5 eV.", "The absorption of a small sphere of it in water has no strong, clear peak between 0.5 and 5 eV, but rises to 28 μm² per μm³ by 5 eV. The sphere's plasmon needs ε₁ near −3.5 and a small ε₂."]}, "run_times": {"this_property": ["r²SCAN single point with independent-particle optics (16 atoms, 256 k-points, 122 bands, k·p interpolation between the k-points): 61 s on 16 vCPUs (AMD EPYC)."]}}